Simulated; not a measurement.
{"formula": "HfRhZn3", "space_group": "P2_1/m", "property": "electric field gradients and quadrupole couplings", "method": {"name": "r²SCAN", "program": "dft", "known_error": "In our tests on 74 crystals, 83 quadrupole couplings of various elements lay typically 10% from the measured ones, and within 25% four times in five, though small ones can be far off."}, "notes": ["The gradients are for atoms at rest. Vzz is the tensor's principal value of largest size. A coupling is the size of eQVzz/h, for the isotope's tabulated quadrupole moment Q (Stone, IAEA, INDC(NDS)-0833, 2021). A site's number counts its element's sites in the structure's order.", "Spin–orbit coupling is left out, which can move the gradients at and beside Hf. In our tests it moved some heavy elements' by next to nothing, and Bi's in Bi₂Se₃ by over half."], "caution": "Some of these results are doubtful; see the notes after them.", "structure": {"cell": {"a": 5.162, "b": 5.066, "c": 5.885, "beta": 91.76}, "sites": [["Hf", "2e", 0.1399, 0.25, 0.1889], ["Rh", "2e", 0.9142, 0.25, 0.6332], ["Zn", "2e", 0.6289, 0.25, 0.9656], ["Zn", "4f", 0.3493, 0.0068, 0.6679]], "relaxed_in": "r²SCAN", "starting_structure": "a calculated one from the Alexandria database"}, "values": {"sites": {"Hf": {"Vzz_1e21_V_per_m2": -18.4, "asymmetry": 0.77, "isotope": "177Hf", "quadrupole_coupling_size_MHz": 1501, "highest_NQR_line_MHz": 301}, "Rh": {"Vzz_1e21_V_per_m2": 5.84, "asymmetry": 0.83}, "Zn1": {"Vzz_1e21_V_per_m2": -5.09, "asymmetry": 0.02, "Vzz_axis": "towards a neighbouring Rh", "isotope": "67Zn", "quadrupole_coupling_size_MHz": 15.0, "highest_NQR_line_MHz": 4.5}, "Zn2": {"Vzz_1e21_V_per_m2": -3.9, "asymmetry": 0.85, "Vzz_axis": "at 81° to its shortest bond (to Zn)", "isotope": "67Zn", "quadrupole_coupling_size_MHz": 11.5, "highest_NQR_line_MHz": 3.12}}}, "ground_state": {"method": "r²SCAN", "program": "dft", "energy_above_hull_meV_per_atom": 70, "magnetic_order": "none"}, "notes_on_the_results": {"notes": ["At Hf and Rh, a coarser mesh of k-points may change the gradient by up to a quarter, or by 0.04 × 10²¹ V/m² where it is small.", "Where the asymmetry is near 1, Vzz's sign and axis say little."]}, "run_times": {"this_property": ["r²SCAN single point with electric field gradients, 2 runs (10 atoms): 39 s (1,188 k-points) and 74 s (2,464 k-points) on 16 vCPUs (Intel Xeon)."]}}